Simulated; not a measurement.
{"formula": "Si3PH9", "space_group": "P2_1/c", "property": "relaxed structure and formation energy", "method": {"name": "r²SCAN+rVV10", "program": "dft", "known_error": "On molecular and organic crystals with hydrogen in our tests, none with a Hubbard U, it put 14 formation energies 0.1 eV per atom below their measured enthalpies, and made volumes 5% too small, on average. Its competing phases and elements may have used any of our builds. Put on one zero, their energies agreed within 0.13 meV per atom in nine of ten, but about one magnetic run in fifty ended in another state."}, "notes": ["The hull is built from a list of measured and predicted phases of these elements, in the same method. Most of those were relaxed by a learned potential and then loosely by DFT, which in a few left the potential's cell as it was.", "The formation energy leaves out zero-point energy, which matters with so much hydrogen.", "The cohesive energy is relative to free atoms, and not to free molecules.", "A label such as Si1 counts that element's sites, in the structure's order.", "Our list of phases has no other structure of this formula, so none was compared.", "In a crystal of molecules, the gap in r²SCAN+rVV10 was typically 35 to 45% narrower than by G₀W₀ in our tests."], "structure": {"cell": {"a": 5.958, "b": 12.574, "c": 9.425, "beta": 93.57}, "sites": [["Si", "4e", 0.1026, 0.1142, 0.3361], ["Si", "4e", 0.2934, 0.7189, 0.3808], ["Si", "4e", 0.3038, 0.0437, 0.8014], ["P", "4e", 0.2761, 0.6131, 0.1874], ["H", "4e", 0.143, 0.0529, 0.9154], ["H", "4e", 0.1543, 0.6768, 0.4937], ["H", "4e", 0.1746, 0.2138, 0.4098], ["H", "4e", 0.1823, 0.0207, 0.4215], ["H", "4e", 0.1999, 0.11, 0.1947], ["H", "4e", 0.2067, 0.6752, 0.8335], ["H", "4e", 0.2567, 0.1294, 0.6953], ["H", "4e", 0.4631, 0.556, 0.6352], ["H", "4e", 0.469, 0.2275, 0.0642]], "relaxed_in": "r²SCAN+rVV10", "before_relaxation": {"source": "a calculated one from the Materials Project", "space_group": "P2_1/c", "cell": {"a": 6.099, "b": 12.89, "c": 9.811, "beta": 94.3}, "sites": [["Si", "4e", 0.1019, 0.1152, 0.3359], ["Si", "4e", 0.2893, 0.7171, 0.3783], ["Si", "4e", 0.2977, 0.0385, 0.7993], ["P", "4e", 0.2676, 0.6151, 0.1917], ["H", "4e", 0.1427, 0.048, 0.9082], ["H", "4e", 0.1563, 0.6762, 0.4869], ["H", "4e", 0.1735, 0.2131, 0.4045], ["H", "4e", 0.1756, 0.0255, 0.4223], ["H", "4e", 0.2004, 0.1077, 0.2024], ["H", "4e", 0.2056, 0.6791, 0.8351], ["H", "4e", 0.2509, 0.1215, 0.6967], ["H", "4e", 0.4741, 0.5506, 0.6395], ["H", "4e", 0.4773, 0.2248, 0.0694]]}}, "values": {"formation_energy_eV_per_atom": -0.023, "energy_above_hull_meV_per_atom": 8, "cohesive_energy_eV_per_atom": 3.02, "band_gap_eV": 4.4, "gap_is_direct": false, "least_direct_gap_eV": 4.52, "density_g_per_cm3": 1.17, "volume_Å3_per_atom": 13.55, "magnetic_order": "none", "dimensions_of_bonding": 0, "is_polar": false, "nearest_neighbours_Å": {"Si–H": 1.48, "Si–P": 2.25}, "neighbours": {"Si1, Si2 and Si3": "3 H at 1.48 to 1.49 Å and 1 P at 2.25 Å [SiH₃P tetrahedron]", "P": "3 Si at 2.25 Å", "H1, H2, H3, H4, H5, H6, H7, H8 and H9": "1 Si at 1.48 to 1.49 Å"}, "shortest_distances_of_other_pairs_Å": {"Si–Si": 3.3}, "lowest_mixture_of_other_formulas": [{"formula": "H2", "space_group": "I4/mmm", "share_of_atoms": 0.615, "formation_energy_eV_per_atom": -0.004, "structure_is_from": "the Materials Project"}, {"formula": "SiPH", "space_group": "Cmc2_1", "share_of_atoms": 0.231, "formation_energy_eV_per_atom": -0.126, "structure_is_from": "our own calculations"}, {"formula": "Si", "share_of_atoms": 0.154}], "energy_above_that_mixture_meV_per_atom": 8}, "notes_on_the_results": {"notes": ["DFT reaches this structure both by itself and after a learned potential has taken the relaxation's first steps. No distortion of lower symmetry was looked for, except any that an order of spins or orbitals brings, so the crystal may be unstable against one.", "Through its 1 P and 3 H, each Si shares corners with 2 Si (Si–P–Si 94 to 98°).", "The strongest bonds, judged by their lengths, form separate Si₃PH₉ groups, and the shortest contact between those is H–H at 2.33 Å. Between atoms other than H it is Si–P at 3.59 Å.", "The formation energy is relative to diamond Si, black P (measured enthalpies usually start from red P or else from white P, which lies higher) and H₂ molecules.", "The relaxed crystal is itself among the listed phases, one from the Materials Project, and the Materials Project or the COD lists a sample in its space group.", "No moments survive from a start with parallel spins.", "The band gap is indirect, from the zone-boundary point k = (0.5, 0, 0) to a point near k = (0, 0.17, 0). The least direct gap lies at the zone-boundary point k = (0.5, 0, 0). Here k is in the reciprocal axes of the conventional cell."]}, "run_times": {"relaxation_and_ground_state": ["The learned potential PET-MAD, first guess at the structure, which DFT may not use (52 atoms): 24 s on 4 vCPUs (AMD EPYC).", "r²SCAN+rVV10 single point, 2 runs (52 atoms, 12 k-points, spin-polarised): 13 s each on 16 vCPUs.", "r²SCAN+rVV10 relaxation, 4 runs (52 atoms): from 9 s (20 k-points, 2 steps) to 21 s (12 k-points, 11 steps) on 16 vCPUs (AMD EPYC), summing to 58 s.", "r²SCAN+rVV10 single point with band energies, 3 runs (52 atoms, 20 k-points): from 10 s (bands at 10 k-points) to 18 s (bands at 64 k-points) on 16 vCPUs (AMD EPYC), summing to 43 s.", "Together these used 35 vCPU-minutes."]}}